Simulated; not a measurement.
{"property": "binding of a point defect to a dislocation", "host": "InP", "host_structure": "zinc-blende", "dislocation": "Lomer edge dislocation", "burgers_vector": "1/2⟨110⟩, 4.18 Å long", "line": "⟨110⟩", "glide_plane": "{001}", "core": "In core", "form": "5/7 ring (rings as seen along the line)", "defect": "Ge in place of In", "series": ["Substitutes for In, and its vacancy, at the Lomer edge dislocation (In core) in InP, by defect", "Ge in place of In at the dislocations of InP, by dislocation"], "definition": "The defect's energy in the perfect crystal less that at its best place found at the core, each over the same cell without it, so that a positive value means attraction. The defect is defined by the atoms added and removed, and may take any shape. The main value has the Fermi level at the middle of each method's own gap, and on each side the charge that HSE06 makes stable there, among those found. The cores' own bands keep their filling.", "cell": "A periodic cell of 560 atoms, 16.7 Å long along the line, has two straight dislocations of opposite sign. Each lies 21 Å from the nearest other, and the cell was strained to cancel its mean stress, except along the line. The two cores are chemically unlike, and can carry opposite charges, which shifts each one's electrostatic potential. One dislocation takes the defect.", "method": "Plane-wave PAW DFT in our DFT code, at 0 K, with no vibrations or spin–orbit coupling. Every run has a cutoff of 330 eV (the middle of its fade, and below the program's default for many elements) and Gaussian smearing of 0.01 eV. r²SCAN relaxed the structures, at its own lattice. The values in HSE06 and a dielectric-dependent r²SCAN hybrid (10.3% exact exchange, which is 1/ε∞ in r²SCAN) are single points on those. Each supercell's energy follows our DFT code's search for lower electronic states, magnetic ones included. The reference is a perfect supercell of 576 atoms with the same length along the line. Forces are under 0.02 eV/Å, at the k-point (¼, ¼, ¼). Charged cells have Kumagai and Oba's correction, with r²SCAN's static permittivity (a mean of 12.7), and the two cells are aligned by the potential at the atoms farthest from the cores. A charge counts only where our own test finds its carriers bound to the defect, and not spread through the cell or along a core. A carrier that only a hybrid's own relaxation would trap is missed.", "search": "At the core the learned potential PET-MAD made 54 relaxations, from unlike sites and from random leaps. At each charge of the main search another learned potential relaxed 32 starts. DFT relaxed 12 structures: the lowest of those and some sites picked for their strain or bonding, and at other charges its own lowest and some with a bond opened. The perfect crystal was searched likewise, with 5 in DFT.", "known_errors": "This kind of calculation missed its small check against measurements. In Si, r²SCAN binds neutral O 44% and neutral B 90% more strongly than measured, and neutral Au 53% more weakly, though measurements average over sites. A weaker check of sites, mostly against images of nitride alloys, passed with 9 of 10: in eight cases in GaN, AlN and diamond (four from one experiment) r²SCAN puts the solute on the observed side of the core, as its size alone would, and in GaN it picks the dislocation that gathers more Al, but not the one that gathers more Mg. Binding energies in other hosts, and the charge levels, are unchecked. In 15 repeats, a cell with 1.8 times the atoms changed r²SCAN's binding by 0.025 eV (3%) on average, and by up to 0.08 eV (20%) for a charged dopant in GaAs. In 5, a longer line changed it by 0.016 eV (1%) on average. In 29 random cases, two searches from different seeds, one twice as wide and neither with exchanges of atoms, gave main values within 0.05 eV in 25. For a vacancy and an interstitial in SiC they differed by 0.6 and 0.7 eV (19 and 66%). In 6 cases the energy at some charge differed by over 0.1 eV, so the other charges and the levels are less sure. On 67 bindings in 14 semiconductors, r²SCAN in VASP differed by 0.024 eV (2%) on average, and at most by 0.18 eV (43%), for Cu in InP. That leaves out five in which VASP ended in another spin state, and those in which it gave no value. In 58 tests of r²SCAN, PBEsol and RPBE on small cells, these settings gave forces within 0.5% of those at 600 eV with the default cores.", "doubts": ["A charged defect's binding here includes the electrostatic potential of a charged line, which depends on the distance to the other core, and in a real crystal on its screening.", "Some of these results are doubtful; see the notes after them."], "charge": {"at_the_core": 1, "in_the_perfect_crystal": 1}, "binding_energy_eV": {"r²SCAN": 1.25, "HSE06": 1.29, "dielectric-dependent r²SCAN hybrid": 1.3}, "agreement": "All find attraction. They span 0.05 eV, or 4% of their mean size.", "by_charge": {"+2": {"r²SCAN at the core": "3 P + 1 In at 2.35–2.71 Å, 1.0 μB, but not stable while the clean core is neutral, so the core itself may hold these carriers", "r²SCAN in the perfect crystal": "not calculated"}, "+1": {"r²SCAN at the core": "4 P at 2.30–2.35 Å, 0.0 μB", "r²SCAN in the perfect crystal": "4 P at 2.38–2.39 Å, 0.0 μB", "binding_eV": {"r²SCAN": 1.25, "HSE06": 1.29}}, "0": {"r²SCAN at the core": "leaves electrons in a band", "r²SCAN in the perfect crystal": "4 P at 2.43 Å, 1.0 μB, and metastable, as freeing carriers to a band gains 0.32 eV"}, "−1": {"r²SCAN at the core": "leaves electrons in a band", "r²SCAN in the perfect crystal": "3 P at 2.43 Å, 0.0 μB, and metastable, as freeing carriers to a band gains 1.12 eV"}}, "charge_levels": {"about": "Transitions between the charges that count, in eV above the perfect crystal's valence edge, so with no shallow, hydrogen-like ones. HSE06 has only the charges that r²SCAN makes stable in or near its gap, at the core or in the crystal. The core's are given only within the window in which the clean core stays neutral, as judged by the clean array's bands and by opening a bond to trap two carriers.", "r²SCAN": {"crystal's_gap": 1.03, "in_the_perfect_crystal": "none found", "window": [0.37, 0.61], "at_the_core": "none found", "binding_eV_with_the_Fermi_level_at_the_window's_ends": [1.25, 1.25]}, "HSE06": {"crystal's_gap": 1.36, "in_the_perfect_crystal": "none found", "window": [0.59, 0.91], "at_the_core": "none found", "binding_eV_with_the_Fermi_level_at_the_window's_ends": [1.29, 1.29]}}, "by_place": {"about": "r²SCAN's binding at each unlike place that it relaxed, with the charge +1 there and in the perfect crystal. ", "columns": ["x from the core's middle (Å)", "y", "the clean site's volume (% over the crystal's)", "nearest atoms", "binding (eV)"], "rows": [[0.0, -4.9, -9.2, "4 P at 2.30–2.35 Å", 1.25], [-1.4, -2.1, 5.7, "3 P + 1 In at 2.35–2.71 Å", 1.25], [5.4, -1.6, 0.0, "4 P at 2.33–2.49 Å", 0.07], [10.5, 7.4, -0.2, "4 P at 2.35–2.40 Å", 0.02, "between the dislocations"], [0.0, 4.0, 9.9, "4 P at 2.44–2.48 Å", -0.47]]}, "structures_in_r²SCAN": {"about": "Of the main states. Atoms are given in Å from the guest, with z along the line, and at the core y normal to {001}. The crystal's nearest neighbours are 2.56 Å apart. A Löwdin charge depends on its basis, and suits only a comparison of the two places.", "clean_core": {"period_ang": 4.18, "in_8.35_ang_of_line": {"rings_of_3_4_5_or_7_atoms": {"5": 4, "7": 4}, "atoms_without_their_four_usual_neighbours": {"In bonded to 1 In and 3 P": 4}}, "shortest_and_longest_bonds_ang": {"In–P": [2.47, 2.79], "In–In": [2.74, 2.74]}, "least_and_greatest_bond_angle_deg": [99, 133]}, "at_the_core": {"ang_from_the_core's_middle": 4.9, "side": "the extra half-plane's (compressed)", "clean_site's_Voronoi_volume_percent_over_the_crystal's": -9.2, "clean_site's_neighbours": {"P": 4}, "electron's_potential_energy_at_the_clean_site_over_the_far_atoms'_eV": 0.72, "nearest_atoms": "4 P at 2.30–2.35 Å", "ang_off_its_site": 0.01, "host_atoms_that_moved_over_0.3_bonds": 0, "Lowdin_charge_e": 0.35, "moment_added_to_the_cell_muB": 0.0, "charge_correction_eV": 0.06, "atoms": ["Ge 0.00 0.00 0.00", "P -1.83 1.40 0.00", "P 1.83 1.40 0.00", "P 0.00 -1.32 -1.94", "P 0.00 -1.32 1.94", "In -1.36 2.86 -2.09", "In -1.36 2.86 2.09", "In 1.36 2.86 -2.09", "In 1.37 2.86 2.09", "In -3.94 0.06 0.00", "In 3.94 0.06 0.00", "In 2.07 -2.77 2.05", "In -2.07 -2.77 -2.05", "In -2.07 -2.77 2.05", "In 2.07 -2.77 -2.05", "In 0.00 0.01 4.15", "In 0.00 0.01 -4.15"]}, "in_the_perfect_crystal": {"nearest_atoms": "4 P at 2.38–2.39 Å", "ang_off_its_site": 0.0, "host_atoms_that_moved_over_0.3_bonds": 0, "Lowdin_charge_e": 0.35, "moment_added_to_the_cell_muB": 0.0, "charge_correction_eV": 0.06, "atoms": ["Ge 0.00 0.00 0.00", "P 0.00 2.38 0.00", "P -2.25 -0.80 0.00", "P 1.12 -0.79 1.95", "P 1.12 -0.79 -1.95", "In -1.21 3.36 2.10", "In -1.21 3.36 -2.10", "In -3.58 0.02 -2.10", "In -3.58 0.02 2.10", "In 3.60 0.02 2.05", "In 1.18 -3.40 2.05", "In 1.18 -3.40 -2.05", "In 3.60 0.02 -2.05", "In -2.37 -3.41 0.00", "In 2.42 3.37 0.00", "In -0.03 0.02 4.15", "In -0.03 0.02 -4.16"]}}, "notes_on_the_results": {"doubts": ["So whatever happens over about 5 Å from a core may owe more to the cell than to a lone dislocation."]}, "run_times": ["r²SCAN relaxation of the host alone in the dipole's cell, with a search for lower electronic states, in our DFT code (560 atoms): 52 s on one H200.", "a search of a defect's sites and shapes, with the learned potential PET-MAD, 2 runs (560 to 576 atoms): 150 to 271 s each on 16 vCPUs (AMD EPYC, Intel Xeon).", "r²SCAN relaxation of the defect in the dipole's cell, with a search for lower electronic states, in our DFT code, 12 runs (560 atoms): 47 to 151 s each on one H100.", "relaxations with a learned potential, and not DFT, 7 runs (560 to 576 atoms): 3 to 6 s each on one shared H100.", "HSE06 single point of the defect in the dipole's cell, with a search for lower electronic states, in our DFT code, 2 runs (560 atoms): 111 to 117 s each on one H100.", "HSE06 single point of the host alone in the dipole's cell, with a search for lower electronic states, in our DFT code (560 atoms): 99 s on one H200.", "r²SCAN relaxation of carriers that the clean core traps, in the dipole's cell, with a search for lower electronic states, in our DFT code (560 atoms): 52 s on one H200.", "HSE06 single point of carriers that the clean core traps, in the dipole's cell, with a search for lower electronic states, in our DFT code (560 atoms): 107 s on one H100.", "r²SCAN relaxation of carriers that the clean core traps, in the dipole's cell, with a search for lower electronic states, in our DFT code (560 atoms): 63 s on one H100.", "dielectric-dependent r²SCAN hybrid single point of the defect in the dipole's cell, with a search for lower electronic states, in our DFT code (560 atoms): 146 s on one H100.", "dielectric-dependent r²SCAN hybrid single point of the host alone in the dipole's cell, with a search for lower electronic states, in our DFT code (560 atoms): 132 s on one H200.", "r²SCAN relaxation of the host alone in the perfect supercell, with a search for lower electronic states, in our DFT code (576 atoms): 46 s on one H100.", "r²SCAN relaxation of the defect in the perfect supercell, with a search for lower electronic states, in our DFT code, 5 runs (576 atoms): 50 to 162 s each on one H100.", "HSE06 single point of the defect in the perfect supercell, with a search for lower electronic states, in our DFT code, 2 runs (576 atoms): 120 to 152 s each on one H100.", "HSE06 single point of the host alone in the perfect supercell, with a search for lower electronic states, in our DFT code (576 atoms): 111 s on one H200.", "dielectric-dependent r²SCAN hybrid single point of the defect in the perfect supercell, with a search for lower electronic states, in our DFT code (576 atoms): 166 s on one H100.", "dielectric-dependent r²SCAN hybrid single point of the host alone in the perfect supercell, with a search for lower electronic states, in our DFT code (576 atoms): 148 s on one H200."]}